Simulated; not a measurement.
{"formula": "C26H20O4", "space_group": "P-1", "property": "spin–orbit splittings at the band edges", "method": {"name": "r²SCAN with spin–orbit coupling", "program": "dft", "known_error": "In our tests on 11 semiconductors with no atom heavier than tellurium, r²SCAN's split-off energies were typically 5% under the measured ones (in Carrier and Wei, arXiv:cond-mat/0403409), while its gaps are usually too narrow, and its spin splittings have had only one test against measurement (Sakano et al., arXiv:1205.3005)."}, "notes": ["The bands, and so the gap, were made self-consistent with spin–orbit coupling, with no atom moved.", "The crystal has an inversion, which with time reversal keeps every level twofold, so no band's spins are split.", "Coordinates of k are in the reciprocal axes of the conventional cell.", "The remaining notes are on the crystal's structure and ground state.", "In a crystal of molecules, the gap in r²SCAN+rVV10 was typically 35 to 45% narrower than by G₀W₀ in our tests."], "values": {"r²SCAN_gap_without_the_coupling_eV": 4.15, "r²SCAN_gap_with_the_coupling_eV": 4.15, "valence_top_at": "near k = (−0.38, 0.42, 0.21)", "conduction_bottom_at": "zone-boundary point k = (0, 0, 0.5)", "valence_spin_splitting_meV": 0, "valence_spin_splitting_coefficient_α_eV_Å": 0, "conduction_spin_splitting_meV": 0, "conduction_spin_splitting_coefficient_α_eV_Å": 0}, "structure": {"cell": {"a": 6.024, "b": 8.175, "c": 9.657, "alpha": 85.99, "beta": 88.34, "gamma": 80.67}, "sites": [["C", "2i", 0.0473, 0.2275, 0.029], ["C", "2i", 0.0643, 0.695, 0.2078], ["C", "2i", 0.0625, 0.4334, 0.5311], ["C", "2i", 0.1044, 0.7692, 0.0772], ["C", "2i", 0.1304, 0.3744, 0.7703], ["C", "2i", 0.2386, 0.3014, 1.0058], ["C", "2i", 0.2616, 0.21, 0.414], ["C", "2i", 0.2629, 0.0494, 0.3753], ["C", "2i", 0.2811, 0.3756, 0.8762], ["C", "2i", 0.3707, 0.9459, 0.7319], ["C", "2i", 0.3749, 0.7857, 0.6915], ["C", "2i", 0.441, 0.2939, 0.3817], ["C", "2i", 0.4479, 0.9724, 0.3025], ["H", "2i", 0.0189, 0.1666, 0.1295], ["H", "2i", 0.121, -0.0134, 0.4029], ["H", "2i", 0.1802, 0.6935, 0.2919], ["H", "2i", 0.2537, 0.8267, 0.0592], ["H", "2i", 0.2276, 1.0081, 0.7889], ["H", "2i", 0.2347, 0.7204, 0.7155], ["H", "2i", 0.3559, 0.3001, 0.0891], ["H", "2i", 0.4296, 0.4334, 0.8556], ["H", "2i", 0.4394, 0.4189, 0.4128], ["H", "2i", 0.4523, 0.8466, 0.2728], ["O", "2i", 0.0696, 0.2793, 0.4856], ["O", "2i", 0.1882, 0.4476, 0.643]], "relaxed_in": "r²SCAN+rVV10", "starting_structure": "a measured one from the Crystallography Open Database"}, "ground_state": {"method": "r²SCAN+rVV10", "program": "dft", "energy_above_hull_meV_per_atom": 245, "magnetic_order": "none"}, "notes_on_the_results": {"notes": ["Without the coupling, neither edge is a threefold level that lies clear of the other bands, so no split-off energy is given."]}, "run_times": {"this_property": ["r²SCAN single point, 2 runs (50 atoms): 7 s (24 k-points) and 16 s (84 k-points) on 16 vCPUs (AMD EPYC).", "r²SCAN single point with band energies, 3 runs (50 atoms, 24 k-points): from 13 s (bands at 30 k-points) to 20 s (bands at 107 k-points) on 16 vCPUs (AMD EPYC), summing to 48 s.", "r²SCAN+SOC single point with band energies (50 atoms, 24 k-points, with a search for the band edges over many further k-points): 18 s on 16 vCPUs (AMD EPYC).", "Together these used 24 vCPU-minutes."]}}